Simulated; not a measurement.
{"formula": "BaLuCuFeO5", "space_group": "P4mm", "property": "magnetic ground state among collinear orders", "method": {"name": "r²SCAN+U (U = 2.5 eV on Fe)", "program": "dft", "known_error": "On oxides and halides with a U in our tests, it told rightly whether a magnet has a net moment or is an antiferromagnet in 158 of 184, missed measured ordered moments by 0.3 μB on average, and gave an order to 10 of 11 that really have none. Its competing phases and elements may have used one too. Put on one zero, their energies agreed within 0.13 meV per atom in nine of ten, but about one magnetic run in fifty ended in another state."}, "notes": ["The moments are spins alone, and a site's is that within a sphere whose radius is about 0.4 of its atom's shortest bond.", "A label such as O1 counts that element's sites, in the structure's order.", "r²SCAN binds monovalent Cu in oxides too weakly against divalent Cu and the metal, by about 0.1 eV for each Cu atom in our test against measurement. So it makes Cu₂O unstable against CuO and Cu, though the real one is stable."], "caution": "Some of these results are doubtful; see the notes after them.", "structure": {"cell": {"a": 3.834, "c": 7.784}, "sites": [["Ba", "1a", 0, 0, 0], ["Lu", "1a", 0, 0, 0.4647], ["Cu", "1b", 0.5, 0.5, 0.26], ["Fe", "1b", 0.5, 0.5, 0.7043], ["O", "1b", 0.5, 0.5, 0.9424], ["O", "2c", 0.5, 0, 0.2809], ["O", "2c", 0.5, 0, 0.6346]], "relaxed_in": "r²SCAN+U (U = 2.5 eV on Fe)", "starting_structure": "a calculated one from the Materials Project"}, "values": {"magnetic_order": "antiferromagnetic", "kind_of_order_is_decided_in_this_method": true, "net_moment_μB_per_formula_unit": 0.0, "site_moments_μB": {"Cu": [0.5, -0.5], "Fe": [3.72, -3.72], "O1": [0.21, -0.21]}, "list_of_orders": [{"order": "the ground state's order (spins opposed in all of the Fe–Fe pairs at 3.83 Å and all at 7.85 Å)", "energy_meV_per_magnetic_atom": -116}, {"order": "spins opposed in all of the Fe–Fe pairs at 3.83 Å and none at 7.85 Å", "energy_meV_per_magnetic_atom": -112}, {"order": "spins opposed in half of the Fe–Fe pairs at 3.83 Å and all at 7.85 Å (no moment on Cu)", "energy_meV_per_magnetic_atom": -49}, {"order": "spins opposed in half of the Fe–Fe pairs at 3.83 Å and none at 7.85 Å (no moment on Cu)", "energy_meV_per_magnetic_atom": -49}, {"order": "parallel spins (0.1 μB on Cu)", "energy_meV_per_magnetic_atom": 0}]}, "ground_state": {"method": "r²SCAN+U", "program": "dft", "energy_above_hull_meV_per_atom": 2}, "notes_on_the_results": {"notes": ["By their coarse meshes of k-points, the list's energies can be several meV off.", "Spins are opposed in all of the Cu–Fe pairs at 3.46 Å and in all of the Cu–Cu pairs at 3.83 Å. The spins form (111) layers 1.1 to 1.4 Å apart, two up and two down. The pairs that O bridges at over 140° are Cu–O–Cu at 3.83 Å (170°), all opposed; Fe–O–Fe at 3.83 Å (148°), all opposed; and Cu–O–Fe at 4.33 Å (180°), all parallel.", "This is the lowest state found from 13 collinear starts. The list's distances and energies, per Cu or Fe atom, are from rougher runs with fewer k-points, on the structure relaxed from parallel spins. With the two compared states relaxed and with the full k-points, this state lies 122 meV per Cu or Fe atom below parallel spins. The list leaves out further states, from −110 up. In the list, the states at −49 and 0 are metals.", "The crystal has moments on Cu, which has no U, and in our tests on such compounds the gap in r²SCAN+U was typically a third of HSE06's."]}}